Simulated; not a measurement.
{"formula": "FeSc2NpO8", "space_group": "Cmmm", "property": "magnetic ground state among collinear orders", "method": {"name": "r²SCAN+U (U = 2.5 eV on Fe)", "program": "dft", "known_error": "On oxides and halides with a U in our tests, it told rightly whether a magnet has a net moment or is an antiferromagnet in 158 of 184, missed measured ordered moments by 0.3 μB on average, and gave an order to 10 of 11 that really have none."}, "notes": ["The moments are spins alone, and a site's is that within a sphere whose radius is about 0.4 of its atom's shortest bond.", "A label such as O1 counts that element's sites, in the structure's order.", "The values with spin–orbit coupling rest on a further run, with no atom moved and the spins started along c. All the others leave it out.", "In our tests on oxides, the gap in r²SCAN with a U missed measured ones by 0.5 eV on average, and was about as often too wide as too narrow.", "With spin–orbit coupling a gap in r²SCAN+U is usually too narrow, so it needn't be nearer the real one than the gap without."], "caution": "Some of these results are doubtful; see the notes after them.", "values": {"magnetic_order": "antiferromagnetic", "kind_of_order_is_decided_in_this_method": true, "net_moment_μB_per_formula_unit": 0.0, "site_moments_μB": {"Fe": [3.95, -3.95], "Np": [0.04, -0.04], "O1": [0.1, -0.1], "O3": [0.07, -0.07]}, "with_spin_orbit": {"sizes_of_spin_moments_μB": {"Fe": 3.95}}, "without_it_on_the_same_k_points": {"sizes_of_spin_moments_μB": {"Fe": 3.95}}, "list_of_orders": [{"order": "the ground state's order (spins opposed in half of the Fe–Fe pairs at 4.76 Å and none at 6.45 Å)", "energy_meV_per_magnetic_atom": -4.5}, {"order": "spins opposed in half of the Fe–Fe pairs at 4.76 Å and all at 6.45 Å", "energy_meV_per_magnetic_atom": -1.9}, {"order": "spins opposed in all of the Fe–Fe pairs at 4.76 Å and none at 6.45 Å", "energy_meV_per_magnetic_atom": -1.1}, {"order": "parallel spins", "energy_meV_per_magnetic_atom": 0}]}, "structure": {"cell": {"a": 6.608, "b": 6.865, "c": 6.446}, "sites": [["Fe", "2a", 0, 0, 0], ["Sc", "4l", 0, 0.5, 0.2315], ["Np", "2d", 0, 0, 0.5], ["O", "4g", 0.2948, 0, 0], ["O", "4h", 0.2998, 0, 0.5], ["O", "8n", 0, 0.1887, 0.2578]], "relaxed_in": "r²SCAN+U (U = 2.5 eV on Fe)", "starting_structure": "a calculated one from the Alexandria database"}, "ground_state": {"method": "r²SCAN+U", "program": "dft", "energy_above_hull_meV_per_atom": 89}, "notes_on_the_results": {"notes": ["By their coarse meshes of k-points, the list's energies can be several meV off.", "Spins are opposed in half of the Fe–Fe pairs at 4.76 Å and in none at 6.45 Å. The spins form alternating (110) layers, 4.8 Å apart.", "This is the lowest state found from seven collinear starts. The list's distances and energies, per Fe, are from rougher runs with fewer k-points, on the structure relaxed from parallel spins. With the full k-points, and relaxed only where that promised a gain, this state lies 4.5 meV per Fe below parallel spins. Relaxing this order promised next to no gain, so its structure is the one to which the parallel start relaxed. The list leaves out further states, from +1.7 up."]}}